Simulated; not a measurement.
{"formula": "Pb8Zn(BO3)6", "space_group": "R-3", "property": "phonon spectrum", "method": {"name": "harmonic phonons by finite displacements in r²SCAN", "program": "The DFT code for the forces and phonopy 4.13 for the interpolation, with our own scripts for the force constants and sums", "known_error": "In our tests of r²SCAN on insulators without moments, the highest optical frequency at Γ, without any longitudinal shift, was typically 1.3% from the measured one (91 crystals) and the entropy at 298 K 1.2% (62), with nine in ten within about 6 and 4%, but one soft polar mode was 30% too low."}, "notes": ["The force constants are from frozen waves at 4 distinct wavevectors, on a superlattice that is at least 16 Å across.", "The LO–TO splitting is from Born charges and ε∞ found by perturbation theory with r²SCAN.", "The optical frequencies at Γ are without the shift of the longitudinal modes.", "The sums over the modes are given whether or not the crystal survives to each temperature, and leave out anharmonicity and thermal expansion.", "An instability between the calculated wavevectors could be missed, as could a weak one to a uniform strain.", "The Debye temperature is that of a Debye spectrum with the same mean frequency, and can lie far from the usual one, which rests on the sound waves.", "The dispersion's lines are in the reciprocal axes of the conventional cell, and run from Γ up to the wave that doubles the primitive cell. A point with * is interpolated, which is least sure for the lowest branches, and can make a real mode imaginary. At ζ = 0 the longitudinal modes have their shift for that direction. Only the lowest and the highest modes are listed, and … stands for the rest.", "Wavevectors q are in the reciprocal axes of the conventional cell.", "The vibrations are calculated without spin–orbit coupling, which can shift them with such heavy atoms.", "The remaining notes are on the crystal's structure and ground state.", "The gap in r²SCAN is typically 20 to 30% too narrow, by our tests.", "With spin–orbit coupling a gap in r²SCAN is usually too narrow, so it needn't be nearer the real one than the gap without."], "values": {"has_imaginary_modes": false, "highest_frequency_cm-1": 1309, "optical_frequencies_at_gamma_cm-1": [33, 37, 37, 47, 48, 48, 54, 54, 64, 64, 64, 68, 68, 71, 75, 82, 90, 90, 99, 102, 112, 112, 112, 117, 117, 121, 121, 147, 147, 161, 161, 162, 170, 177, 177, 184, 195, 195, 196, 196, 203, 220, 250, 250, 254, 254, 261, 269, 269, 274, 282, 282, 300, 302, 313, 313, 318, 327, 327, 364, 573, 573, 574, 574, 591, 592, 598, 598, 600, 600, 604, 605, 713, 713, 715, 731, 731, 731, 914, 916, 916, 919, 920, 920, 1190, 1190, 1191, 1194, 1207, 1207, 1235, 1235, 1255, 1258, 1265, 1265], "highest_longitudinal_frequency_at_gamma_cm-1": 1309, "frequencies_at_zone_boundary_cm-1": {"q = (0, 0, 3/2)": [22, 22, 40, 40, 50, 51, 51, 52, 54, 54, 57, 64, 64, 64, 66, 67, 67, 79, 86, 93, 93, 98, 98, 104, 121, 121, 121, 138, 138, 138, 147, 157, 157, 165, 165, 182, 182, 186, 186, 191, 193, 206, 206, 220, 233, 233, 245, 255, 255, 266, 272, 272, 276, 283, 283, 288, 309, 314, 318, 318, 336, 336, 371, 570, 570, 577, 577, 593, 593, 600, 600, 601, 602, 602, 606, 714, 714, 722, 731, 731, 735, 912, 912, 917, 921, 921, 921, 1194, 1194, 1198, 1198, 1199, 1215, 1232, 1243, 1243, 1256, 1256, 1284], "q = (1/2, 0, 1/2)": [24, 26, 26, 37, 38, 44, 49, 51, 51, 57, 58, 61, 65, 71, 71, 74, 75, 79, 80, 85, 88, 100, 101, 105, 105, 114, 117, 121, 125, 142, 145, 152, 157, 163, 171, 173, 181, 185, 186, 193, 196, 200, 214, 219, 227, 239, 245, 252, 264, 264, 269, 272, 273, 290, 296, 297, 302, 313, 314, 322, 344, 348, 354, 573, 573, 580, 581, 583, 583, 597, 598, 602, 604, 608, 608, 714, 714, 718, 731, 731, 732, 914, 915, 915, 920, 921, 921, 1184, 1190, 1193, 1204, 1209, 1226, 1237, 1238, 1255, 1258, 1272, 1295], "q = (0, 1/2, 1)": [31, 32, 32, 36, 42, 43, 49, 50, 53, 57, 63, 64, 67, 68, 71, 73, 75, 78, 80, 82, 92, 96, 99, 105, 107, 116, 118, 130, 135, 142, 145, 151, 153, 170, 173, 177, 179, 183, 185, 191, 203, 206, 216, 221, 222, 235, 250, 252, 263, 265, 269, 272, 278, 284, 286, 296, 301, 316, 318, 324, 342, 348, 354, 570, 575, 579, 579, 583, 584, 595, 600, 604, 605, 606, 608, 713, 717, 717, 731, 731, 732, 913, 914, 916, 920, 921, 922, 1187, 1189, 1196, 1197, 1215, 1220, 1232, 1239, 1247, 1267, 1274, 1281]}, "dispersion_cm-1": {"(ζ, 0, 0)": {"ζ = 0": [0, 0, 0, 33, 37, 37, 47, 48, 53, 54, 54, 64, 64, 64, 68, 69, 71, 75, 82, 90, 90, "…", 1245, 1255, 1258, 1265, 1309], "ζ = 3/4*": [22, 28, 36, 38, 44, 45, 49, 50, 50, 57, 59, 60, 64, 66, 69, "…", 1238, 1248, 1256, 1271, 1282], "ζ = 3/2": [31, 32, 32, 36, 42, 43, 49, 50, 53, 57, 63, 63, 67, 68, 71, "…", 1239, 1247, 1267, 1274, 1281]}, "(ζ, ζ, 0)": {"ζ = 0": [0, 0, 0, 33, 37, 37, 47, 48, 53, 54, 54, 64, 64, 64, 68, 69, 71, 75, 82, 90, 90, "…", 1245, 1255, 1258, 1265, 1309], "ζ = 1/3*": [24, 27, 33, 38, 39, 47, 49, 52, 54, 55, 59, 61, 67, 69, 70, "…", 1240, 1253, 1258, 1275, 1290], "ζ = 1/2": [31, 32, 32, 36, 42, 43, 49, 50, 53, 57, 63, 63, 67, 68, 71, "…", 1239, 1247, 1267, 1274, 1281]}, "(0, 0, ζ)": {"ζ = 0": [0, 0, 0, 36, 37, 37, 47, 48, 48, 54, 54, 64, 64, 65, 68, 68, 71, 76, 82, 90, 90, 99, 107, "…", 1216, 1235, 1235, 1255, 1260, 1265, 1265], "ζ = 3/4*": [17, 17, 36, 38, 38, 45, 49, 49, 51, 54, 54, 64, 64, 66, 67, 68, 68, 76, 88, 90, 90, 99, "…", 1216, 1238, 1238, 1239, 1262, 1262, 1276], "ζ = 3/2": [22, 22, 40, 40, 50, 51, 51, 52, 54, 54, 57, 64, 64, 64, 66, 67, 67, 79, 86, 93, 93, 98, 98, "…", 1215, 1232, 1243, 1243, 1256, 1256, 1284]}}, "density_of_states": {"bin_width_cm-1": 100, "percent_of_modes": [22, 19, 15, 7, 0, 8, 5, 6, 0, 6, 0, 3, 9, 0]}, "mean_frequency_cm-1": 424, "mean_frequency_by_element_cm-1": {"Pb": 80, "Zn": 160, "B": 872, "O": 442}, "debye_temperature_of_the_mean_frequency_K": 813, "widest_gap_cm-1": 262, "branch_groups": [{"branches": 63, "range_cm-1": [0, 386], "kinetic_energy_percent": {"O": 52, "Pb": 38}}, {"branches": 12, "range_cm-1": [570, 609], "kinetic_energy_percent": {"O": 91}}, {"branches": 6, "range_cm-1": [713, 735], "kinetic_energy_percent": {"B": 78, "O": 22}}, {"branches": 6, "range_cm-1": [912, 922], "kinetic_energy_percent": {"O": 100}}, {"branches": 12, "range_cm-1": [1184, 1309], "kinetic_energy_percent": {"B": 74, "O": 26}}], "zero_point_energy_meV_per_atom": 78.8, "vibrational_free_energy_meV_per_atom": {"50 K": 78, "100 K": 74, "200 K": 60, "298 K": 38, "600 K": -64, "1000 K": -251}, "vibrational_entropy_J_per_K_mol_atoms": {"50 K": 4.1, "100 K": 9.6, "200 K": 18.4, "298 K": 24.9, "600 K": 38.8, "1000 K": 50.5}, "isochoric_heat_capacity_J_per_K_mol_atoms": {"50 K": 5.8, "100 K": 10.3, "200 K": 14.9, "298 K": 17.7, "600 K": 21.9, "1000 K": 23.7}, "isochoric_specific_heat_at_298_K_J_per_g_K": 0.281, "mean_on_site_force_constant_N_per_m": {"Pb": 122, "Zn": 113, "B": 583, "O": 279}, "rms_displacement_along_one_axis_at_298_K_Å": {"Pb": 0.122, "Zn": 0.106, "B": 0.112, "O": 0.137}, "rms_displacement_along_one_axis_at_0_K_Å": {"Pb": 0.038, "Zn": 0.044, "B": 0.056, "O": 0.066}, "rms_displacement_by_axis_at_298_K_Å": {"Pb": {"c": 0.124, "perpendicular to c": 0.122}, "Zn": {"c": 0.108, "perpendicular to c": 0.104}, "B": {"c": 0.114, "perpendicular to c": 0.111}, "O": {"c": 0.151, "perpendicular to c": 0.13}}}, "structure": {"cell": {"a": 9.59, "c": 18.251}, "sites": [["Pb", "6c", 0, 0, 0.1907], ["Pb", "18f", 0.0333, 0.2695, 0.5853], ["Zn", "3a", 0, 0, 0], ["B", "18f", 0.0183, 0.6034, 0.5724], ["O", "18f", 0.0081, 0.3999, 0.129], ["O", "18f", 0.03, 0.187, 0.072], ["O", "18f", 0.0663, 0.5596, 0.4138]], "relaxed_in": "r²SCAN", "starting_structure": "a calculated one from the Materials Cloud three-dimensional crystals database, as copied in the data set Massive Atomic Diversity"}, "ground_state": {"method": "r²SCAN", "program": "dft", "energy_above_hull_meV_per_atom": 6, "magnetic_order": "none"}, "notes_on_the_results": {"notes": ["The zone's boundary is listed only where a wave doubles the cell. The softest mode there has 85% of its kinetic energy on Pb and 12% on O, and moves the atoms mostly perpendicular to c."]}, "run_times": {"this_property": ["r²SCAN single point, 154 runs: from 17 s (33 atoms, 4×4×4 k-mesh) to 2.1 min (66 atoms, 32 k-points) on 16 vCPUs (Intel Xeon), summing to 2.4 h.", "r²SCAN DFPT permittivity and Born charges with their ground state (33 atoms, 3×3×3 k-mesh, further k-points of its own for the field's response): 26 s on 16 vCPUs (Intel Xeon).", "phonopy, phonon spectrum and thermal properties from given force constants (33 atoms): 5 s on 4 vCPUs (AMD EPYC).", "phonopy, phonon density of states from given force constants (33 atoms): 2 s on 4 vCPUs (AMD EPYC).", "phonopy, phonon dispersion from given force constants (33 atoms): 1 s on 4 vCPUs (AMD EPYC).", "Together these used 39 vCPU-hours."]}}